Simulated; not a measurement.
{"formula": "BaSrHfSnO6", "space_group": "F-43m", "property": "second-order optical susceptibility", "method": {"name": "r²SCAN perturbation theory to third order, for the electrons at low frequency with the ions held", "program": "The DFT code, with our own scripts for the figures over directions", "known_error": "In our tests on 17 crystals with gaps over 1.5 eV in r²SCAN, a main entry was typically 15% from the one measured with infrared light and at worst 3 times it, in NaNO₂, and small entries were far rougher."}, "notes": ["The response has local fields but no excitons, and keeps r²SCAN's own gap, which is about 4.9 eV on its k-mesh, though a mesh can miss the band edges.", "d is half of χ⁽²⁾, in Voigt's notation with x, y and z along a, b and c. Symmetry, and Kleinman's at low frequency, gives the entries that aren't listed, and all change sign in the inverted crystal.", "A powder's d is Kurtz and Perry's root mean square over orientations, which ignores phase matching. The largest d is a size, without its sign.", "Miller's ratio is the powder's d over the cube of the mean linear susceptibility.", "A direction in square brackets is a lattice vector's.", "The values leave out spin–orbit coupling.", "The remaining notes are on the crystal's structure and ground state.", "The gap in r²SCAN is typically 20 to 30% too narrow, by our tests."], "caution": "Some of these results are doubtful; see the notes after them.", "structure": {"cell": {"a": 8.242}, "sites": [["Ba", "4a", 0, 0, 0], ["Sr", "4b", 0.5, 0.5, 0.5], ["Hf", "4c", 0.25, 0.25, 0.25], ["Sn", "4d", 0.75, 0.75, 0.75], ["O", "24g", -0.0008, 0.25, 0.25]], "relaxed_in": "r²SCAN", "starting_structure": "a calculated one from the Materials Project"}, "values": {"powder_d_pm_per_V": 0.04, "largest_d_with_pump_and_harmonic_polarised_alike_pm_per_V": 0.05, "light_polarised_for_that_d": "along [111]", "d_pm_per_V": {"d14": 0.04}, "refractive_index": 2.012, "miller_ratio_pm_per_V": 0.001}, "ground_state": {"method": "r²SCAN", "program": "dft", "energy_above_hull_meV_per_atom": 19, "magnetic_order": "none"}, "notes_on_the_results": {"notes": ["A vibration at Γ is imaginary, at 106i cm⁻¹, so in r²SCAN the crystal would distort, unless zero-point motion or heat holds it. The values are for the structure as it stands."]}, "run_times": {"this_property": ["r²SCAN DFPT Raman tensors and χ⁽²⁾ with their ground state (10 atoms, 3×3×3 k-mesh, 4×4×4 k-mesh for the density and further k-points of its own for the field's response): 19 s on 16 vCPUs (AMD EPYC)."]}}